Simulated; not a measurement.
{"formula": "BaSnSe2F", "space_group": "P4/nmm", "property": "Mössbauer parameters", "of": {"nucleus": "119Sn"}, "method": {"name": "r²SCAN+rVV10", "program": "dft", "known_error": "In our tests its isomer shifts missed 27 measured ones by 0.12 mm/s on average, and its splittings were typically a quarter off, and too large for tin(II)."}, "notes": ["The parameters are for atoms at rest. Velocities are for the γ ray of 23.87 keV. The splitting has the sign of eQVzz, for the excited level's tabulated quadrupole moment Q of −132 mb (Stone, IAEA, INDC(NDS)-0833, 2021).", "The isomer shift is against CaSnO₃ or SnO₂, from the density at the nucleus by a straight line that is fitted to the measured shifts of 27 sites. How well it ranks similar crystals hasn't been tested.", "Spin–orbit coupling is left out, which can move the gradients at and beside Sn. In our tests it moved some heavy elements' by next to nothing, and Bi's in Bi₂Se₃ by over half."], "structure": {"origin_choice": 2, "cell": {"a": 4.201, "c": 14.251}, "sites": [["Ba", "2c", 0.25, 0.25, 0.1104], ["Sn", "2c", 0.25, 0.25, 0.6098], ["Se", "2c", 0.25, 0.25, 0.3985], ["Se", "2c", 0.25, 0.25, 0.7888], ["F", "2a", 0.75, 0.25, 0]], "relaxed_in": "r²SCAN+rVV10", "starting_structure": "a calculated one from the Alexandria database"}, "values": {"sites": {"Sn": {"isomer_shift_mm_per_s": 2.69, "quadrupole_splitting_mm_per_s": 1.61, "Vzz_1e21_V_per_m2": -19.4, "asymmetry": 0, "Vzz_axis": "along c (towards a neighbouring Se)"}}}, "ground_state": {"method": "r²SCAN+rVV10", "program": "dft", "energy_above_hull_meV_per_atom": 106, "magnetic_order": "none"}, "notes_on_the_results": {"notes": ["By Löwdin's projections, Sn's valence shell holds 1.61 s and 1.87 p electrons, of which the p orbital along the axis of Vzz holds 0.70 electrons, and the two across it 0.59 each on average. These counts move charge from anions to cations, so they compare only between sites with like neighbours, and to about 0.03 electron. In our tests an imbalance of under 0.2 electron followed the gradient poorly. In a few test crystals an s electron was worth about +3.6 mm/s of shift, and a p electron −0.4."]}, "run_times": {"this_property": ["r²SCAN+rVV10 single point with electric field gradients, 2 runs (10 atoms): 11 s (1,568 k-points) and 11 s (726 k-points) on 16 vCPUs (AMD EPYC).", "r²SCAN+rVV10 single point (10 atoms, 392 k-points): 1.8 min on 4 vCPUs (Intel Xeon).", "Together these used 13 vCPU-minutes."]}}